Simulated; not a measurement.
{"formula": "MgS", "space_group": "P6_3mc", "property": "Raman spectrum", "method": {"name": "harmonic modes at Γ, from force constants, Born charges and Raman tensors by perturbation theory in r²SCAN, with Placzek's formula for a powder's areas at 532 nm and 300 K, off resonance", "program": "The DFT code, with our own scripts for the modes, their symmetries and their areas", "known_error": "In our tests on 40 insulators, half of 110 measured Raman lines were met within 1.4%, and nine in ten within 7%; the line of largest area was the one that is measured strongest in 8 of 10 crystals (whose spectra we took from memory), and no efficiency was set against a measured one."}, "notes": ["Strongest means of largest area. Widths aren't calculated, and a narrow line may stand taller.", "Only a few kinds of bond are examined in naming a mode's motion, so it may also stretch others.", "Stability away from Γ wasn't calculated.", "The remaining notes are on the crystal's structure and ground state.", "The gap in r²SCAN is typically 20 to 30% too narrow, by our tests."], "structure": {"cell": {"a": 4.029, "c": 6.455}, "sites": [["Mg", "2b", "1/3", "2/3", 0], ["S", "2b", "1/3", "2/3", 0.3806]], "relaxed_in": "r²SCAN", "starting_structure": "a calculated one from the Open Quantum Materials Database"}, "values": {"lines_allowed_by_symmetry": 4, "strongest_line_cm-1": 322, "strongest_line_percent_of_area": 50, "strongest_line_efficiency_1e-9_per_cm_per_sr": 16, "total_efficiency_1e-9_per_cm_per_sr": 32, "lines": [{"frequency_cm-1": 93, "symmetry": "E2", "area_percent_of_strongest": 4, "kinetic_energy_and_motion": "S 55%, Mg 45%"}, {"frequency_cm-1": 322, "symmetry": "A1", "area_percent_of_strongest": 100, "kinetic_energy_and_motion": "Mg 57%, S 43%; stretches Mg–S"}, {"frequency_cm-1": 334, "symmetry": "E2", "area_percent_of_strongest": 53, "kinetic_energy_and_motion": "Mg 55%, S 45%; stretches Mg–S"}, {"frequency_cm-1": 340, "symmetry": "E1", "area_percent_of_strongest": 42, "kinetic_energy_and_motion": "Mg 57%, S 43%; stretches Mg–S"}], "optical_modes_by_where_symmetry_allows_them": {"Raman": "2E2", "Raman and infrared": "A1 + E1", "neither Raman nor infrared": "2B1"}, "mean_electronic_permittivity": 3.76}, "measured": ["Measured on MgS (rock-salt, Fm-3m): electronic permittivity 5.11."], "ground_state": {"method": "r²SCAN", "program": "dft", "energy_above_hull_meV_per_atom": 23, "magnetic_order": "none"}, "notes_on_the_results": {"notes": ["In the vibration at 322 cm⁻¹, with the largest move of an atom taken as 0.1 Å, the first-order changes of length include −0.06 to +0.18 Å for Mg–S (2.45 to 2.46 Å long).", "Polar modes are given at their transverse frequencies, with only the Raman area that is scattered within about 15 cm⁻¹ of those. Their longitudinal and oblique waves scatter at other frequencies, up to 436 cm⁻¹, and are left out of the lines, the total and the shares.", "The remaining notes are on the crystal's structure and ground state.", "The crystal lies 23 meV per atom above another structure of this formula, a measured one (COD 9008672) in space group Fm-3m."]}, "run_times": {"this_property": ["r²SCAN DFPT Γ-point phonons, permittivity and Born charges with their ground state (4 atoms, 144 k-points, further k-points of its own for the field's response): 23 s on 4 vCPUs (Intel Xeon).", "r²SCAN DFPT Raman tensors and χ⁽²⁾ with their ground state (4 atoms, 48 k-points, 320-point k-mesh for the density and further k-points of its own for the field's response): 13 s on 16 vCPUs (Intel Xeon).", "Together these used 5.0 vCPU-minutes."]}}